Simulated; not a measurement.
{"formula": "TiCoSb", "space_group": "F-43m", "property": "elastic stiffness", "method": {"name": "r²SCAN, from the stresses under strains of about 1% with the atoms relaxed, at 0 K", "program": "dft", "known_error": "In our tests of r²SCAN on semiconductors and insulators without moments, the bulk modulus was typically 6% from the measured one (167 crystals), and the shear modulus 4%, mostly too high (57)."}, "notes": ["The constants are the independent ones, in Voigt's notation.", "The first three moduli are a polycrystal's, as Hill's means of Reuss's and Voigt's bounds, and they give the sound speeds and the Debye temperature. The hydrostatic bulk modulus is a single crystal's, in the limit of zero pressure. The minimum conductivity is Cahill's estimate of what vibrations alone would carry in the same solid fully disordered, at high temperature, and isn't the crystal's.", "An elastically stable crystal can still have unstable vibrations.", "The values leave out spin–orbit coupling.", "The remaining notes are on the crystal's structure and ground state.", "The gap in r²SCAN is typically 20 to 30% too narrow, by our tests."], "structure": {"cell": {"a": 5.853}, "sites": [["Ti", "4a", 0, 0, 0], ["Co", "4c", 0.25, 0.25, 0.25], ["Sb", "4b", 0.5, 0.5, 0.5]], "relaxed_in": "r²SCAN", "starting_structure": "a calculated one from the Materials Project"}, "values": {"bulk_modulus_GPa": 154, "shear_modulus_GPa": 84.9, "young_modulus_GPa": 215, "poisson_ratio": 0.27, "elastically_stable": true, "elastic_constants_GPa": {"C11": 289, "C12": 87.0, "C44": 75.5}, "density_g_per_cm3": 7.57, "hydrostatic_bulk_modulus_GPa": 154, "bulk_modulus_bounds_GPa": [154, 154], "shear_modulus_bounds_GPa": [84.0, 85.7], "universal_anisotropy_index": 0.11, "bulk_over_shear_modulus": 1.82, "young_moduli_along_x_y_z_GPa": [249, 249, 249], "linear_compressibilities_along_x_y_z_per_TPa": [2.16, 2.16, 2.16], "longitudinal_sound_speed_km_per_s": 5.94, "transverse_sound_speed_km_per_s": 3.35, "mean_sound_speed_km_per_s": 3.72, "debye_temperature_K": 434, "minimum_lattice_thermal_conductivity_W_per_m_K": 1.1}, "measured": ["The measured Debye temperature is 416 K, on a polycrystal (quoted by Wang et al., Physical Chemistry Chemical Physics, 2024).", "Measured: Young's modulus 196 GPa (half-Heusler, polycrystal, PEM).", "Measured: Young's modulus 196 GPa (sound velocities).", "Measured: Young's modulus 196 GPa (half-Heusler, polycrystal, spark plasma sintered, PEM).", "Measured: longitudinal speed of sound 5.699 km/s.", "Measured: longitudinal speed of sound 5.691 km/s (half-Heusler, ceramic).", "Measured: transverse speed of sound 3.23 km/s (half-Heusler, ceramic)."], "ground_state": {"method": "r²SCAN", "program": "dft", "energy_above_hull_meV_per_atom": 0, "magnetic_order": "none"}, "run_times": {"this_property": ["r²SCAN relaxation in a fixed cell for the elastic constants, 2 runs (3 atoms, 7×7×7 k-mesh, 3 steps): 9 to 13 s each on 4 vCPUs (AMD EPYC)."]}}